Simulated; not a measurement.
{"formula": "Tl9GdTe6", "space_group": "I4/m", "property": "Raman spectrum", "method": {"name": "harmonic modes at Γ, from force constants by displacements in r²SCAN+rVV10, and Raman tensors by perturbation theory in PBEsol, with Placzek's formula for a powder's areas at 532 nm and 300 K, off resonance", "program": "The DFT code, with our own scripts for the modes, their symmetries and their areas", "known_error": "In our tests on 11 magnets with a gap, ten of them with a U, half of 62 measured Raman lines were met within 1.2%, and nine in ten within 3.8%."}, "notes": ["Strongest means of largest area. Widths aren't calculated, and a narrow line may stand taller.", "At third order the DFT code takes a magnet only in a GGA without a U, whose gap is usually far too narrow, and the response may then be several times too large.", "Only a few kinds of bond are examined in naming a mode's motion, so it may also stretch others.", "Scattering by magnons is left out.", "Wavevectors q are in the reciprocal axes of the conventional cell.", "The vibrations are calculated without spin–orbit coupling, which can shift them with such heavy atoms.", "The remaining notes are on the crystal's structure and ground state.", "Without spin–orbit coupling, a narrow gap in r²SCAN+rVV10 of a compound of Sb, Te, Hg or Tl can be too wide as well as too narrow.", "With spin–orbit coupling a gap in r²SCAN+rVV10 is usually too narrow, so it needn't be nearer the real one than the gap without.", "r²SCAN+rVV10 can choose the wrong magnetic order, or give one to a crystal that really has none."], "caution": "Some of these results are doubtful; see the notes after them.", "values": {"lines_allowed_by_symmetry": 16, "strongest_line_cm-1": null, "strongest_line_percent_of_area": null, "strongest_line_efficiency_1e-9_per_cm_per_sr": null, "total_efficiency_1e-9_per_cm_per_sr": null, "lines": [{"frequency_cm-1": 20, "symmetry": "Ag", "area_percent_of_strongest": null, "kinetic_energy_and_motion": "Tl 100%"}, {"frequency_cm-1": 24, "symmetry": "Eg", "area_percent_of_strongest": null, "kinetic_energy_and_motion": "Tl 94%"}, {"frequency_cm-1": 37, "symmetry": "Bg", "area_percent_of_strongest": null, "kinetic_energy_and_motion": "Tl 88%"}, {"frequency_cm-1": 39, "symmetry": "Bg", "area_percent_of_strongest": null, "kinetic_energy_and_motion": "Tl 100%"}, {"frequency_cm-1": 43, "symmetry": "Eg", "area_percent_of_strongest": null, "kinetic_energy_and_motion": "Tl 93%"}, {"frequency_cm-1": 48, "symmetry": "Eg", "area_percent_of_strongest": null, "kinetic_energy_and_motion": "Tl 82%, Te 18%"}, {"frequency_cm-1": 52, "symmetry": "Ag", "area_percent_of_strongest": null, "kinetic_energy_and_motion": "Tl 87%"}, {"frequency_cm-1": 61, "symmetry": "Bg", "area_percent_of_strongest": null, "kinetic_energy_and_motion": "Tl 100%"}, {"frequency_cm-1": 65, "symmetry": "Eg", "area_percent_of_strongest": null, "kinetic_energy_and_motion": "Te 92%; turns GdTe₆ groups"}, {"frequency_cm-1": 69, "symmetry": "Ag", "area_percent_of_strongest": null, "kinetic_energy_and_motion": "Tl 85%"}, {"frequency_cm-1": 81, "symmetry": "Eg", "area_percent_of_strongest": null, "kinetic_energy_and_motion": "Te 77%, Tl 23%"}, {"frequency_cm-1": 86, "symmetry": "Bg", "area_percent_of_strongest": null, "kinetic_energy_and_motion": "Te 98%; stretches Gd–Te antisymmetrically"}, {"frequency_cm-1": 90, "symmetry": "Ag", "area_percent_of_strongest": null, "kinetic_energy_and_motion": "Te 96%; stretches Gd–Te antisymmetrically"}, {"frequency_cm-1": 97, "symmetry": "Ag", "area_percent_of_strongest": null, "kinetic_energy_and_motion": "Te 76%, Tl 24%"}, {"frequency_cm-1": 101, "symmetry": "Bg", "area_percent_of_strongest": null, "kinetic_energy_and_motion": "Te 90%; bends GdTe₆ groups"}, {"frequency_cm-1": 111, "symmetry": "Ag", "area_percent_of_strongest": null, "kinetic_energy_and_motion": "Te 99%; stretches Gd–Te symmetrically"}], "optical_modes_by_where_symmetry_allows_them": {"Raman": "6Ag + 5Bg + 5Eg", "infrared": "6Au + 7Eu", "neither Raman nor infrared": "4Bu"}, "mean_electronic_permittivity_in_PBEsol": null}, "structure": {"cell": {"a": 8.886, "c": 13.161}, "sites": [["Tl", "2a", 0, 0, 0], ["Tl", "16i", 0.1392, 0.3456, 0.1602], ["Gd", "2b", 0, 0, 0.5], ["Te", "4e", 0, 0, 0.264], ["Te", "8h", 0.1762, 0.6502, 0]], "relaxed_in": "r²SCAN+rVV10", "starting_structure": "a calculated one from the Materials Project"}, "ground_state": {"method": "r²SCAN+rVV10", "program": "dft", "energy_above_hull_meV_per_atom": 0, "magnetic_order": "ferromagnetic", "kind_of_order_is_decided_in_this_method": false}, "notes_on_the_results": {"notes": ["The program's own bound on the numerical error of the Raman tensors, in PBEsol, stayed over a quarter of their largest entry on the meshes that were tried. So the lines' areas, the permittivity and any longitudinal frequency are unsettled, and nothing that rests on them counts as a value.", "Its lines under 50 cm⁻¹ aren't counted among the strongest, in the shares or in the efficiencies. They lie close to the laser's own line, and their areas go nearly as the inverse square of an unsure frequency. As calculated, and in percent of the strongest line above 50 cm⁻¹, those areas are 17 at 20, 154 at 24, 67 at 37, 26 at 39, 17 at 43 and 24 at 48 cm⁻¹.", "By the unsettled areas, the line of largest area above 50 cm⁻¹, at 111 cm⁻¹ and of symmetry Ag, has an efficiency of 24219 × 10⁻⁹ per cm and steradian, and 28% of the area of all the lines above 50 cm⁻¹. Together, they have 85929 × 10⁻⁹ per cm and steradian.", "The line at 97 cm⁻¹ is 71% as strong as the strongest, so the calculation's error could make them change places.", "In the vibration at 111 cm⁻¹, with the largest move of an atom taken as 0.1 Å, the first-order changes of length include +0.08 to +0.10 Å for Gd–Te (3.11 to 3.17 Å long, and changing most at 3.11).", "For the three strongest lines above 50 cm⁻¹ by the unsettled areas, the sites with at least 15% of the kinetic energy are: Te2 (58%) and Te1 (41%) in the Ag line at 111 cm⁻¹; Te2 (56%), Tl2 (24%) and Te1 (20%) in the Ag line at 97 cm⁻¹; Tl2 (85%) in the Ag line at 69 cm⁻¹. An element's sites are numbered in the structure's order.", "The Raman tensors hadn't settled with the k-points and the real-space grids. The DFT code bounds their error by 154% of the largest entry, and a strength goes as their square.", "With a least direct gap of only 0.50 eV in PBEsol, the Raman strengths are rough, and in our test a gap of 1.2 eV gave ZnO the wrong strongest line. They grow fast as a gap narrows, so any error in the gap shows in them, and a laser of 2.33 eV that is near the real gap, or above it, gives other strengths, by resonance.", "Its harmonic spectrum, by frozen waves, has a mode of 10i cm⁻¹ at the zone-boundary point q = (0, 0, 1), so the crystal may distort at 0 K, and all of this is for the undistorted structure.", "The remaining notes are on the crystal's structure and ground state.", "The magnetic order is undecided, since the lowest states are too close to rank with confidence. The spins lie 8.9 Å or more apart and hardly couple, so they would be paramagnetic at all but the lowest temperatures."]}, "run_times": {"this_property": ["r²SCAN+rVV10 finite-difference Γ-point phonons with their ground state, 2 runs (16 atoms, spin-polarised): 6.2 min (4×4×4 k-mesh) and 12 min (200 k-points) on 16 vCPUs (AMD EPYC).", "PBEsol single point, 3 runs (16 atoms, spin-polarised): from 11 s (16 k-points) to 49 s (75 k-points) on 4 vCPUs (Intel Xeon), summing to 83 s.", "PBEsol DFPT Raman tensors and χ⁽²⁾ with their ground state (16 atoms, 3×3×3 k-mesh, 6×6×6 k-mesh for the field's response in a reduced basis, spin-polarised): 33 min on 16 vCPUs (AMD EPYC).", "PBEsol DFPT Raman tensors and χ⁽²⁾ with their ground state, stopped by an error (16 atoms, 4×4×4 k-mesh, spin-polarised): 15 min on 16 vCPUs (Intel Xeon).", "PBEsol single point with band energies, 4 runs (16 atoms, 75 k-points, spin-polarised): from 16 s (bands at 9 k-points) to 24 s (bands at 43 k-points) on 16 vCPUs (Intel Xeon), summing to 79 s.", "Together these used 18 vCPU-hours."]}}